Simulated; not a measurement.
{"formula": "TcI3Br", "space_group": "P2_1/m", "property": "relaxed structure and formation energy", "method": {"name": "r²SCAN+rVV10", "program": "dft", "known_error": "On crystals of molecules or chains in our tests, it missed measured formation enthalpies by 0.07 eV per atom and volumes by 3% on average. Its competing phases and elements may have used any of our builds. Put on one zero, their energies agreed within 0.13 meV per atom in nine of ten, but about one magnetic run in fifty ended in another state."}, "notes": ["The values with spin–orbit coupling rest on a further run, with no atom moved and the spins started along c. All the others leave it out.", "The hull is built from a list of measured and predicted phases of these elements, in the same method. Most of those were relaxed by a learned potential and then loosely by DFT, which in a few left the potential's cell as it was.", "In our tests the cohesive energies of 22 transition metals missed by 0.4 eV per atom on average, and a compound carries its elements' errors in proportion.", "The density takes Tc's mass number as 98.", "A label such as I1 counts that element's sites, in the structure's order.", "The formation energy is relative to hcp Tc, solid I₂ and solid Br₂.", "Our list of phases has no other structure of this formula, so none was compared.", "Technetium has no stable isotope, so this crystal is radioactive.", "A non-collinear magnetic order, of which none was calculated, may be lower.", "Its gap is called direct or indirect in the zone of the magnetic cell, which is twice as large as the crystal's primitive cell and folds its bands.", "Without a U, the gap in r²SCAN+rVV10 of a compound with moments on an open d shell can be several times too narrow.", "With spin–orbit coupling a gap in r²SCAN+rVV10 is usually too narrow, so it needn't be nearer the real one than the gap without.", "r²SCAN+rVV10 can choose the wrong magnetic order, or give one to a crystal that really has none."], "caution": "Some of these results are doubtful; see the notes after them.", "values": {"formation_energy_eV_per_atom": -0.265, "energy_above_hull_meV_per_atom": 38, "cohesive_energy_eV_per_atom": 2.76, "band_gap_eV": 0.54, "gap_is_direct": true, "least_direct_gap_eV": 0.54, "density_g_per_cm3": 5.55, "volume_Å3_per_atom": 33.43, "magnetic_order": "antiferromagnetic", "kind_of_order_is_decided_in_this_method": true, "net_moment_μB_per_formula_unit": 0.0, "formation_energy_with_spin_orbit_eV_per_atom": -0.259, "band_gap_with_spin_orbit_eV": 0.41, "dimensions_of_bonding": 1, "is_polar": false, "nearest_neighbours_Å": {"Tc–Br": 2.48, "Tc–I": 2.67}, "neighbours": {"Tc": "1 Br at 2.48 Å and 5 I (1 at 2.67, 2 at 2.75 and 2 at 2.76 Å) [TcBrI₅ octahedron]", "I1": "1 Tc at 2.67 Å", "I2": "2 Tc at 2.75 and 2.76 Å (90° apart)", "Br": "1 Tc at 2.48 Å"}, "shortest_distances_of_other_pairs_Å": {"Tc–Tc": 3.9}, "lowest_mixture_of_other_formulas": [{"formula": "TcI4", "space_group": "Pbca", "share_of_atoms": 0.75, "formation_energy_eV_per_atom": -0.215, "structure_is_by_analogy": true}, {"formula": "TcBr4", "space_group": "Pbca", "share_of_atoms": 0.25, "formation_energy_eV_per_atom": -0.566, "structure_is_from": "the Materials Project"}], "energy_above_that_mixture_meV_per_atom": 38}, "structure": {"cell": {"a": 6.465, "b": 7.794, "c": 6.674, "beta": 96.24}, "sites": [["Tc", "2e", 0.0017, 0.25, 0.0014], ["I", "2e", 0.2977, 0.25, 0.3135], ["I", "4f", 0.2121, -0.0001, 0.8137], ["Br", "2e", 0.727, 0.25, 0.711]], "relaxed_in": "r²SCAN+rVV10", "before_relaxation": {"source": "a calculated one from the Alexandria database", "space_group": "P2_1/m", "cell": {"a": 6.916, "b": 7.783, "c": 7.224, "beta": 99.25}, "sites": [["Tc", "2e", 0.0018, 0.25, 0.0023], ["I", "2e", 0.2905, 0.25, 0.2981], ["I", "4f", 0.1938, 0.0004, 0.8298], ["Br", "2e", 0.7325, 0.25, 0.7282]]}}, "notes_on_the_results": {"notes": ["DFT reaches this structure both by itself and after a learned potential has taken the relaxation's first steps. No distortion of lower symmetry was looked for, except any that an order of spins or orbitals brings, so the crystal may be unstable against one.", "Through its 5 I and 1 Br, Tc shares edges with 2 Tc.", "The strongest bonds, judged by their lengths, form chains, and the shortest contact between those is I–Br at 3.62 Å.", "In its magnetic order, a distortion strains the crystal by up to 0.6% and shifts atoms by up to 0.06 Å, which is averaged out in the structure that is given.", "Spin–orbit coupling changes the gap by at most a third, and on average narrows the direct gaps by under a third of the least one, so the bands are taken not to be inverted by it. Its band edges weren't searched for again with spin–orbit coupling, so its gap with that may be too wide."]}, "run_times": {"relaxation_and_ground_state": ["The learned potential PET-MAD, first guess at the structure, which DFT may not use (10 atoms): 9 s on 4 vCPUs (AMD EPYC).", "r²SCAN+rVV10 single point, 3 runs (10 atoms): from 23 s (60 k-points, light settings) to 34 s (36 k-points, spin-polarised) on 4 vCPUs (Intel Xeon), summing to 89 s.", "r²SCAN+rVV10 single point, 25 runs (spin-polarised, light settings): from 4 s (10 atoms, 72 k-points) to 25 s (20 atoms, 36 k-points) on 16 vCPUs, summing to 5.7 min.", "r²SCAN+rVV10 relaxation, 9 runs (spin-polarised): from 5 s (10 atoms, 48 k-points, 2 steps) to 3.1 min (20 atoms, 144 k-points, 6 steps) on 16 vCPUs, summing to 12 min.", "r²SCAN+rVV10 single point with band energies, 3 runs (20 atoms, spin-polarised): from 15 s (3×3×3 k-mesh, bands at 10 k-points) to 6.4 min (144 k-points, bands at 154 k-points) on 16 vCPUs, summing to 9.3 min.", "r²SCAN+rVV10+SOC single point with band energies (20 atoms, 3×3×3 k-mesh, bands at 10 k-points): 33 s on 16 vCPUs (AMD EPYC).", "Together these used 7.3 vCPU-hours."]}}